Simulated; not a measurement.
{"formula": "K3Ce2ScSe6", "space_group": "C2/m", "property": "relaxed structure and formation energy", "method": {"name": "r²SCAN+rVV10", "program": "dft", "known_error": "On compounds with a large volume per atom in our tests, it missed measured formation enthalpies by 0.06 eV per atom and volumes by 1.7% on average. Its competing phases and elements may have used any of our builds. Put on one zero, their energies agreed within 0.13 meV per atom in nine of ten, but about one magnetic run in fifty ended in another state."}, "notes": ["A learned potential took the relaxation's first steps, and DFT finished it. No distortion of lower symmetry was looked for, except any that an order of spins or orbitals brings, so the crystal may be unstable against one.", "The hull is built from a list of measured and predicted phases of these elements, in the same method. Most of those were relaxed by a learned potential and then loosely by DFT, which in a few left the potential's cell as it was.", "In our tests the cohesive energies of 22 transition metals missed by 0.4 eV per atom on average, and a compound carries its elements' errors in proportion.", "A label such as K1 counts that element's sites, in the structure's order.", "The formation energy is relative to bcc K, fcc Ce, hcp Sc (ferromagnetic in r²SCAN+rVV10, unlike the real metal; the moments lower that metal by about 40 meV per Sc atom) and trigonal Se.", "Our list of phases has no other structure of this formula, so none was compared.", "r²SCAN leaves the 4f electron of trivalent Ce at the Fermi level, which can make an insulator a metal. A partly filled 4f shell has several states in r²SCAN, and a calculation can end in one that is up to 0.1 eV per atom above the lowest.", "r²SCAN+rVV10 can choose the wrong magnetic order, or give one to a crystal that really has none.", "The moment on Ce is the spin alone, without the orbital moment, which opposes the spin and is usually larger."], "caution": "Some of these results are doubtful; see the notes after them.", "structure": {"cell": {"a": 7.346, "b": 12.726, "c": 7.926, "beta": 108.08}, "sites": [["K", "2a", 0, 0, 0], ["K", "4g", 0, 0.3296, 0], ["Ce", "4h", 0, 0.1662, 0.5], ["Sc", "2d", 0, 0.5, 0.5], ["Se", "4i", 0.2573, 0, 0.7082], ["Se", "8j", 0.2256, 0.3435, 0.7075]], "relaxed_in": "r²SCAN+rVV10", "before_relaxation": {"source": "a calculated one from the Alexandria database", "space_group": "C2/m", "cell": {"a": 7.379, "b": 12.785, "c": 8.047, "beta": 107.86}, "sites": [["K", "2a", 0, 0, 0], ["K", "4g", 0, 0.3311, 0], ["Ce", "4h", 0, 0.1664, 0.5], ["Sc", "2d", 0, 0.5, 0.5], ["Se", "4i", 0.2538, 0, 0.7044], ["Se", "8j", 0.2256, 0.3425, 0.7044]]}}, "values": {"formation_energy_eV_per_atom": -1.963, "energy_above_hull_meV_per_atom": 20, "cohesive_energy_eV_per_atom": 4.62, "band_gap_eV": 0.82, "gap_is_direct": true, "least_direct_gap_eV": 0.82, "density_g_per_cm3": 4.32, "volume_Å3_per_atom": 29.35, "magnetic_order": "antiferromagnetic", "kind_of_order_is_decided_in_this_method": false, "net_moment_μB_per_formula_unit": 0.0, "dimensions_of_bonding": 3, "is_polar": false, "nearest_neighbours_Å": {"Sc–Se": 2.78, "Ce–Se": 2.97, "K–Se": 3.24}, "neighbours": {"K1": "6 Se (4 at 3.24 and 2 at 3.41 Å) [KSe₆ octahedron, angles 76 to 104°]", "K2": "6 Se (2 at 3.25, 2 at 3.27 and 2 at 3.38 Å) [KSe₆ octahedron, angles 75 to 101°]", "Ce": "6 Se at 2.97 Å [CeSe₆ octahedron, angles 81 to 95°]", "Sc": "6 Se at 2.78 Å [ScSe₆ octahedron]", "Se1": "1 Sc at 2.78 Å, 2 Ce at 2.97 Å and 3 K (2 at 3.27 and 1 at 3.41 Å)", "Se2": "1 Sc at 2.78 Å, 2 Ce at 2.97 Å and 3 K (1 at 3.24, 1 at 3.25 and 1 at 3.38 Å)"}, "lowest_mixture_of_other_formulas": [{"formula": "KCeSe2", "space_group": "R-3m", "share_of_atoms": 0.667, "formation_energy_eV_per_atom": -2.028, "structure_is_by_analogy": true}, {"formula": "KScSe2", "space_group": "R-3m", "share_of_atoms": 0.333, "formation_energy_eV_per_atom": -1.891, "structure_is_by_analogy": true}], "energy_above_that_mixture_meV_per_atom": 20}, "notes_on_the_results": {"notes": ["The lowest orders that were compared lie within 1 meV per magnetic atom of each other, so in this method the crystal would order only below about 10 K, if at all, unless other pairs of spins couple more strongly.", "Through its 6 Se, Ce shares edges with 3 Ce and 3 Sc. Through its 6 Se, Sc shares edges with 6 Ce. That count leaves out K.", "The magnetic order is undecided, since the lowest states are too close to rank with confidence.", "The gap depends on the order: in r²SCAN+rVV10 and on the same k-points, another state, with a net moment of 2.0 μB per formula unit, has a gap that is 0.08 eV narrower.", "The band gap is direct, at the zone-boundary point k = (0, 1, 0). The valence bands are as high at Γ, to within 0.01 eV. Here k is in the reciprocal axes of the conventional cell.", "Beside the open 4f shell of trivalent Ce, the gap in r²SCAN+rVV10 usually opens at the 4f levels, and one of this size was typically a third of HSE06's in our tests."]}, "run_times": {"relaxation_and_ground_state": ["The learned potential PET-MAD, first guess at the structure, which DFT may not use (12 atoms): 15 s on 4 vCPUs (Intel Xeon).", "r²SCAN+rVV10 single point (12 atoms, 30 k-points, spin-polarised): 89 s on 4 vCPUs (Intel Xeon).", "r²SCAN+rVV10 single point, 11 runs (spin-polarised): from 21 s (12 atoms, 4×4×4 k-mesh, light settings) to 2.1 min (12 atoms, 108 k-points) on 16 vCPUs, summing to 13 min.", "r²SCAN+rVV10 relaxation (12 atoms, 63 k-points, spin-polarised, 6 steps): 3.0 min on 16 vCPUs (Intel Xeon).", "r²SCAN+rVV10 single point (12 atoms, 4×4×4 k-mesh, light settings): 15 s on 4 vCPUs (Intel Xeon).", "r²SCAN+rVV10 single point, 2 runs (24 atoms, 32 k-points, spin-polarised, light settings): 26 to 40 s each on 16 vCPUs.", "r²SCAN+rVV10 single point with band energies, 2 runs (12 atoms, 108 k-points, spin-polarised): 1.8 min (bands at 17 k-points) and 2.8 min (bands at 111 k-points) on 16 vCPUs (Intel Xeon).", "Together these used 6.0 vCPU-hours."]}}